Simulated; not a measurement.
{"formula": "K3NpO4", "space_group": "P2/c", "property": "effective masses", "method": {"name": "r²SCAN without spin–orbit coupling or phonons, as the bare bands' conductivity masses, averaged over each edge's carriers at 300 K", "program": "The DFT code and BoltzTraP2 26.3.1"}, "notes": ["A carrier's mass is the harmonic mean over directions.", "The distance to the next band is the least at one k-point, among the states within 0.1 eV of the edge.", "A density-of-states mass is that of one band with both spins which would hold as many carriers.", "The moments are held in their order, which a real crystal may have lost at 300 K. Another order, even of nearly the same energy, can halve or double a heavy mass.", "Values are capped at 50 mₑ. A heavier mass is only rough, and the interpolation's noise can make it far too light.", "In reality an actinide's 5f bands are much changed by spin–orbit coupling and by correlation, which are left out, so the figures for any edge that is made of them are only a rough guide.", "Coordinates of k are in the reciprocal axes of the conventional cell.", "The remaining notes are on the crystal's structure and ground state.", "A partly filled 5f shell has several states in r²SCAN, and a calculation can end in one that is up to 0.1 eV per atom above the lowest, with another gap and another ranking of the magnetic orders.", "The ground state's moments on neptunium are the spins alone, without the orbital moments that spin–orbit coupling brings. The real moments on neptunium, and their order, may be quite different, or they may vanish.", "r²SCAN puts the filled 5f levels of neptunium too high and the empty ones too low, so the real gap may be much wider than r²SCAN's, as it was by 1.5 to 2 eV in our tests of three dioxides.", "With spin–orbit coupling a gap in r²SCAN is usually too narrow, so it needn't be nearer the real one than the gap without.", "r²SCAN can choose the wrong magnetic order, or give one to a crystal that really has none."], "caution": "Some of these results are doubtful; see the notes after them.", "values": {"electron_mass_mₑ": 31, "electron_masses_by_direction_mₑ": {"at 2° from c": 14, "along b": "over 50", "at 2° from the normal to the bc plane": "over 50"}, "electron_density_of_states_mass_mₑ": 13, "effective_density_of_conduction_states_at_300_K_per_cm3": 1.2e+21, "conduction_bottom_at": "zone-boundary point k = (0.5, 0.5, 0)", "distance_to_the_next_conduction_band_of_its_spin_eV": 0.0, "distance_to_the_conduction_bottom_of_the_other_spin_eV": 0.49, "hole_mass_mₑ": 22, "hole_masses_by_direction_mₑ": {"along c": 7.9, "normal to the bc plane": "over 50", "along b": "over 50"}, "hole_density_of_states_mass_mₑ": 13, "effective_density_of_valence_states_at_300_K_per_cm3": 1.1e+21, "valence_top_at": "near k = (0.35, 0, −0.1)", "distance_to_the_next_valence_band_of_its_spin_eV": 0.03, "distance_to_the_valence_top_of_the_other_spin_eV": 1.85}, "structure": {"cell": {"a": 6.563, "b": 7.388, "c": 6.251, "beta": 109.74}, "sites": [["K", "2e", 0, 0.1206, 0.25], ["K", "2e", 0, 0.63, 0.25], ["K", "2f", 0.5, 0.3846, 0.25], ["Np", "2f", 0.5, 0.8845, 0.25], ["O", "4g", 0.2933, 0.3099, 0.563], ["O", "4g", 0.317, 0.0873, 0.0139]], "relaxed_in": "r²SCAN", "starting_structure": "a calculated one from the Alexandria database"}, "ground_state": {"method": "r²SCAN", "program": "dft", "energy_above_hull_meV_per_atom": 0, "magnetic_order": "ferromagnetic", "kind_of_order_is_decided_in_this_method": false}, "notes_on_the_results": {"notes": ["Electrons, whose edge lies at the zone-boundary point k = (0.5, 0.5, 0): 14.1 mₑ at 2° from c, 79 along b and 87 at 2° from the normal to the bc plane, with a harmonic mean of 31.5. Their density-of-states mass, that of one band with both spins which would hold as many carriers as all their valleys do, is 12.9 mₑ. At the edge's own wavevector, the next band of its spin lies 0.15 eV higher. Among the states within 0.1 eV of the edge, that vertical distance falls to zero. The other spin's edge lies about 0.49 eV higher.", "Holes, whose edge lies at a point near k = (0.35, 0, −0.1): 7.94 mₑ along c, 150 normal to the bc plane and 200 along b, with a harmonic mean of 21.8. Their density-of-states mass, that of one band with both spins which would hold as many carriers as all their valleys do, is 12.7 mₑ. At the edge's own wavevector, the next band of its spin lies 0.25 eV lower. Among the states within 0.1 eV of the edge, that vertical distance falls to about 0.03 eV. The other spin's edge lies about 1.85 eV lower.", "HSE06 puts the conduction bottom at zone-boundary point k = (0, 0.5, 0), so the electrons' masses may differ from these.", "HSE06 puts the valence top at Γ, so the holes' masses may differ from these.", "The gap of these bands, 1.19 eV, is well under HSE06's, 3.14, so their edges may be other states than the real ones, or have other shapes.", "The remaining notes are on the crystal's structure and ground state.", "Learned potentials relaxed some other structures of this formula and put them higher, and DFT didn't calculate them, so one may still be lower.", "The magnetic order is undecided, since the lowest states are too close to rank with confidence."], "on_the_method": {"known_error": "We have no test on magnets or on bands as narrow as its electrons' and holes', whose masses depend strongly on the functional, and whose real carriers often hop as small polarons."}}, "run_times": {"this_property": ["r²SCAN single point with band energies, 6 runs (16 atoms, 144 k-points, spin-polarised): from 34 s (bands at 2 k-points) to 2.4 min (bands at 320 k-points) on 16 vCPUs, summing to 7.2 min.", "BoltzTraP2, band interpolation and Boltzmann transport (16 atoms, 11 bands, 340 irreducible k-points): 7 s on 4 vCPUs (Intel Xeon).", "Together these used 1.9 vCPU-hours."]}}